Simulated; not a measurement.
{"formula": "Sc6CoIn2", "space_group": "P-62m", "property": "magnetic moments under pressure", "method": {"name": "r²SCAN, from cells of slightly less and more volume with the shape and atoms relaxed, at 0 K", "program": "dft", "known_error": "In our tests of r²SCAN on three strongly magnetic metals, the net moment's fall with pressure was within 12% of the measured one in two of them, but three times too small in YFe₂, and in 29 crystals whose d ln m/d ln V was 1 or more, another meta-GGA found no magnetic order in half, and typically differed by a factor of two in the rest."}, "notes": ["The remaining notes are on the crystal's structure and ground state.", "r²SCAN puts the magnetic metals Cr, Fe and Co too low in energy beside many of their compounds, so one that has been made can seem unstable, most of all where that element is among its competing phases.", "r²SCAN can give a metal moments that are too large, or that the real one lacks, and can choose the wrong order."], "caution": "Some of these results are doubtful; see the notes after them.", "structure": {"cell": {"a": 8.162, "c": 3.455}, "sites": [["Sc", "3f", 0.3875, 0, 0], ["Sc", "3g", 0.7589, 0, 0.5], ["Co", "1a", 0, 0, 0], ["In", "2d", "1/3", "2/3", 0.5]], "relaxed_in": "r²SCAN", "starting_structure": "a calculated one from the Alexandria database"}, "values": {"log_moment_slope_with_log_volume": 0.33, "hydrostatic_bulk_modulus_GPa": 71.7}, "ground_state": {"method": "r²SCAN", "program": "dft", "energy_above_hull_meV_per_atom": 32, "magnetic_order": "ferromagnetic"}, "notes_on_the_results": {"notes": ["With 2% less and more volume (steps of 0.02 in ln V), and the shape and atoms relaxed, in the same magnetic order, the pressure changes by +1.49 and −1.38 GPa, which is a bulk modulus of 71.7 GPa. Each 1% of volume changes a by 0.31% and c by 0.38%.", "The integral of the spin density's size, which is 0.51 μB per atom, changes by −0.66% when squeezed and by +0.65% when stretched, so d ln m/d ln V is 0.33. The net moment doesn't change.", "Its elastic constants didn't settle whether the structure is mechanically stable, and these results are for it with its symmetry kept."]}, "run_times": {"this_property": ["r²SCAN relaxation in a fixed cell, 5 runs (9 atoms, 504 k-points, spin-polarised): from 17 s (2 steps) to 49 s (3 steps) on 16 vCPUs, summing to 2.6 min."]}}